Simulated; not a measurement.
{"formula": "ZrTi4In3", "space_group": "P4/mmm", "property": "plasma frequency and Fermi velocity", "method": {"name": "r²SCAN", "program": "The DFT code and BoltzTraP2 26.3.1", "known_error": "In our tests on 28 metals, its plasma frequencies missed the measured ones by 13% in the median and were mostly too high, most of all in the magnets Fe and FeSn, at 1.7 and 2.6 times the measured."}, "notes": ["BoltzTraP2 interpolated the bands from 312 irreducible k-points. The sums over the Fermi surface are at 300 K, without spin–orbit coupling. The plasma frequency is Drude's, unscreened. All electrons are taken to have one mean free path λ, which isn't calculated. Correlations that make electrons heavier are left out.", "These are the figures of the magnetic order that is given, and can change much with that order.", "The remaining notes are on the crystal's structure and ground state.", "r²SCAN can give a metal moments that are too large, or that the real one lacks, and can choose the wrong order."], "values": {"plasma_frequency_eV": 2.17, "rms_fermi_velocity_1e5_m_per_s": 2.24, "resistivity_times_mean_free_path_1e-16_ohm_m2": 24.5, "lowest_plasma_frequency_eV": 1.14, "highest_plasma_frequency_eV": 2.54, "resistivity_times_mean_free_path_along_best_axis_1e-16_ohm_m2": 18.1, "resistivity_times_mean_free_path_along_worst_axis_1e-16_ohm_m2": 82.5}, "structure": {"cell": {"a": 4.2, "c": 8.906}, "sites": [["Zr", "1a", 0, 0, 0], ["Ti", "4i", 0, 0.5, 0.2523], ["In", "1b", 0, 0, 0.5], ["In", "1c", 0.5, 0.5, 0], ["In", "1d", 0.5, 0.5, 0.5]], "relaxed_in": "r²SCAN", "starting_structure": "a calculated one from the Alexandria database"}, "ground_state": {"method": "r²SCAN", "program": "dft", "energy_above_hull_meV_per_atom": 58, "magnetic_order": "antiferromagnetic"}, "notes_on_the_results": {"notes": ["The plasma frequency is 2.54 eV in the ab plane and 1.14 along c, with a root mean square of 2.17. On their own k-mesh, these sums have 0.71 states per eV and atom at the Fermi level.", "The resistivity times λ is 18.1 × 10⁻¹⁶ Ω m² in the ab plane and 82.5 along c, with a harmonic mean of 24.5."]}, "run_times": {"this_property": ["r²SCAN single point with band energies, 5 runs (8 atoms, 576 k-points, spin-polarised): from 24 s (bands at 60 k-points) to 47 s (bands at 320 k-points) on 16 vCPUs, summing to 2.9 min.", "BoltzTraP2, band interpolation and Boltzmann transport, 3 runs (8 atoms, 12 bands): from 4 s (60 irreducible k-points) to 5 s (312 irreducible k-points) on 4 vCPUs (AMD EPYC), summing to 13 s.", "Together these used 48 vCPU-minutes."]}}